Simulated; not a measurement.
{"formula": "AgScTe2", "space_group": "P-42_1m", "property": "band gap under pressure", "method": {"name": "r²SCAN+rVV10, from cells of slightly less and more volume with the shape and atoms relaxed, at 0 K", "program": "dft", "known_error": "In our tests of r²SCAN on nine mostly stiff crystals without moments, the gap's dE/d ln V was on average 1.0 eV from the measured one and its dE/dP 7 meV per GPa, though a soft crystal's error per GPa can be many times that."}, "notes": ["The slopes leave out spin–orbit coupling, which can change them.", "The remaining notes are on the crystal's structure and ground state.", "r²SCAN+rVV10 puts Cu's and Ag's filled d levels too high, so such a compound's gap is typically 0.6 to 1.1 eV too narrow, and can close."], "caution": "Some of these results are doubtful; see the notes after them.", "structure": {"cell": {"a": 6.884, "c": 4.455}, "sites": [["Ag", "2a", 0, 0, 0], ["Sc", "2c", 0, 0.5, 0.1934], ["Te", "4e", 0.2005, 0.7005, 0.7058]], "relaxed_in": "r²SCAN+rVV10", "starting_structure": "a calculated one, made by putting other elements into a structure from the Materials Project or the Crystallography Open Database and relaxing it with the learned potential PET-OMat"}, "values": {"gap_slope_with_pressure_meV_per_GPa": -14.5, "gap_slope_with_log_volume_eV": 0.79, "least_direct_gap_slope_with_log_volume_eV": 0.65, "hydrostatic_bulk_modulus_GPa": 54.3}, "ground_state": {"method": "r²SCAN+rVV10", "program": "dft", "energy_above_hull_meV_per_atom": 18, "band_gap_eV": 0.55, "band_gap_with_spin_orbit_eV": 0.51, "magnetic_order": "none"}, "notes_on_the_results": {"notes": ["With 2% less and more volume (steps of 0.02 in ln V), and the shape and atoms relaxed, the pressure changes by +1.14 and −1.04 GPa, which is a bulk modulus of 54.3 GPa. Each 1% of volume changes a by 0.36% and c by 0.29%.", "The r²SCAN+rVV10 gap changes by −17 meV when squeezed and by +14 meV when stretched, so dE/d ln V is 0.79 eV and dE/dP is −14.5 meV per GPa.", "The least direct gap changes by −15 meV when squeezed and by +11 meV when stretched, so its dE/d ln V is 0.65 eV and its dE/dP is −11.9 meV per GPa.", "A slope of under 1 eV in the volume is within the method's error, so even its sign is unsure.", "The remaining notes are on the crystal's structure and ground state.", "Another structure of this formula, one built by analogy with a form of AgScSe₂, in space group P-3m1, lies 14 meV per atom below the crystal."]}, "run_times": {"this_property": ["r²SCAN+rVV10 relaxation in a fixed cell, 5 runs (8 atoms, 180 k-points): from 8 s (1 step) to 12 s (4 steps) on 16 vCPUs (AMD EPYC), summing to 51 s.", "r²SCAN+rVV10 single point with band energies, 3 runs (8 atoms, 175 k-points, bands at 39 k-points): 14 to 16 s each on 4 vCPUs (AMD EPYC), summing to 45 s.", "Together these used 17 vCPU-minutes."]}}